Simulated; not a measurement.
{"formula": "La6Sn2Te3Se", "space_group": "C2/m", "property": "Mössbauer parameters", "of": {"nucleus": "119Sn"}, "method": {"name": "r²SCAN+rVV10", "program": "dft", "known_error": "In our tests its isomer shifts missed 27 measured ones by 0.12 mm/s on average, and its splittings were typically a quarter off, and too large for tin(II)."}, "notes": ["The parameters are for atoms at rest. Velocities are for the γ ray of 23.87 keV. The splitting has the sign of eQVzz, for the excited level's tabulated quadrupole moment Q of −132 mb (Stone, IAEA, INDC(NDS)-0833, 2021).", "The isomer shift is against CaSnO₃ or SnO₂, from the density at the nucleus by a straight line that is fitted to the measured shifts of 27 sites. How well it ranks similar crystals hasn't been tested.", "Spin–orbit coupling is left out, which can move the gradients at and beside Sn and Te. In our tests it moved some heavy elements' by next to nothing, and Bi's in Bi₂Se₃ by over half.", "Where the asymmetry is near 1, the signs and Vzz's axis say little."], "structure": {"cell": {"a": 19.919, "b": 4.571, "c": 9.117, "beta": 103.69}, "sites": [["La", "4i", 0.162, 0, 0.5873], ["La", "4i", 0.1689, 0, 0.0773], ["La", "4i", 0.4977, 0, 0.2605], ["Sn", "4i", 0.3353, 0, 0.1707], ["Te", "2a", 0, 0, 0], ["Te", "4i", 0.333, 0, 0.6658], ["Se", "2c", 0, 0, 0.5]], "relaxed_in": "r²SCAN+rVV10", "starting_structure": "a calculated one from the Alexandria database"}, "values": {"sites": {"Sn": {"isomer_shift_mm_per_s": 1.98, "quadrupole_splitting_mm_per_s": -0.1, "Vzz_1e21_V_per_m2": 1.1, "asymmetry": 0.83, "Vzz_axis": "at 66° to its shortest bond (to La)"}}}, "ground_state": {"method": "r²SCAN+rVV10", "program": "dft", "energy_above_hull_meV_per_atom": 19, "magnetic_order": "none"}, "notes_on_the_results": {"notes": ["By Löwdin's projections, Sn's valence shell holds 1.38 s and 3.24 p electrons, of which the p orbital along the axis of Vzz holds 1.09 electrons, and the two across it 1.07 each on average. These counts move charge from anions to cations, so they compare only between sites with like neighbours, and to about 0.03 electron. In our tests an imbalance of under 0.2 electron followed the gradient poorly. In a few test crystals an s electron was worth about +3.6 mm/s of shift, and a p electron −0.4."]}, "run_times": {"this_property": ["r²SCAN+rVV10 single point with electric field gradients, 2 runs (12 atoms): 22 s (240 k-points) and 43 s (525 k-points) on 16 vCPUs (AMD EPYC).", "r²SCAN+rVV10 single point (12 atoms, 240 k-points): 35 s on 16 vCPUs (AMD EPYC).", "Together these used 27 vCPU-minutes."]}}